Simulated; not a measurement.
{"film": "amorphous Ga–Zn oxide (Ga:Zn = 5:1)", "defect": "an oxygen vacancy", "method": "Plane-wave PAW DFT in VASP 6.6.1, with the potentials In_d, Ga_d_GW, Zn, O and H, at 450 eV, in a periodic amorphous cell of about 72 metal atoms, made self-consistent at the one k-point (¼, ¼, ¼). Each run begins with a rough one in PBEsol, which in a charged cell gives a BRMIX warning, as it starts from neutral atoms. Every run is a single point at a structure that r²SCAN relaxed in our DFT code, in a cell that a learned potential had quenched. A defect's structure is a minimum from a search about one site. It needn't be the lowest there, nor its charge the stable one. The cell has one defect for about 100 O, and a uniform background cancels any charge. Its O are matched to the perfect film's by the least movement, which also names any vacant site, and a distance from the defect is from the nearest of that site and its H. The O K edge is the absorption of X-rays by one O's 1s electron, in the dipole approximation, as the mean of three polarisations. The cell is made self-consistent, without spin, with a whole 1s electron or half of one taken from that O and from the cell, in the meta-GGA r²SCAN or LAK. With that density held, the empty levels are found at four special k-points. A line's energy is its level, plus the cost in total energy of the whole hole in the same functional, plus one constant for each method, which puts crystalline ZnO's highest peak at 537.6 eV, the median of seven published spectra, which span 1.1 eV. Lines are Gaussians, 1 eV wide at half height, and there are no vibrations or excitations of a second electron. Everything is for 528 to 548 eV. The edge is where the cross-section first reaches 0.25 Mb, the mean energy is weighted by it, and a peak is a maximum that stands out by 3% of the highest. An initial-state shift is the depth of r²SCAN's 1s level with no hole, less the mean in the perfect cell. For that, the levels of the half of the atoms that lie furthest from the defect are aligned with the perfect cell's. The O is the hydroxyl's, or at a vacancy the one within 4 Å whose level the vacancy changes most, up or down. It's compared with the O at the same site of the perfect film. A film's spectrum would be the mean over all its O. In, Ga and Zn count as bonded to O within 2.65, 2.35 and 2.5 Å, and to H within 2.45, 2.2 and 2.25, and H to O within 1.3.", "film's_making": "The film is modelled by 8 cubic, periodic and stoichiometric cells of 174 atoms, with no surface and no hydrogen of their own. A learned potential cooled each from a melt, at 10 K/ps from 1,900 to 700 K, at no pressure. r²SCAN relaxed the cells to zero pressure, though a cube keeps a shear stress of about 1 GPa, and aged them: it put a vacancy (neutral, and +2) or a proton at each O, or a hydride beside each metal atom, relaxed, undid that and relaxed again, and kept any form that was over 0.04 eV lower with no O–O or metal–metal bond. A wider search can still find lower ones. A sputtered or ALD film isn't made so, and its structure may differ.", "known_errors": "At three sites in r²SCAN with a whole hole, a 3×3×3 mesh in place of the four k-points changed the cross-section by 1% on average, and moved the edge and peaks by at most 0.1 eV, though a faint peak can come or go. No larger cell was tried, and no second code has repeated a spectrum.", "lab_check": "Six measured peaks of crystalline β-Ga₂O₃, In₂O₃ and Mg(OH)₂ were compared with our nearest ones. On the scale that we had fixed beforehand, from the highest peaks of ZnO and MgO, r²SCAN's with a whole hole were 1.0 eV off on average, or 30% of the peaks' spacing, which misses our bar of 15%. That matched different peaks of MgO, so after seeing the spectra we set the scale here on ZnO alone. On it the miss is 0.5 eV (15%) with a whole hole in either functional, which is no fresh test. Half a hole does as well on the oxides, but gives no separate first peak in the hydroxide. The heights weren't checked, and we found no measured spectrum of a film like these or of a defect.", "series": "O K edges: oxygen vacancies in amorphous Ga–Zn oxide (Ga:Zn = 5:1)", "cell": {"name": "cell 8, site 161", "atoms_with_no_defect": "Ga60 Zn12 O102", "side_Å": 12.8, "film's_density_g/cm³": 5.2}, "charge": "0", "metals_about_the_vacant_site_in_the_perfect_film": "Ga2Zn", "atoms_within_4_Å_of_the_defect_or_described_below,_by_their_numbers_in_this_cell,_xyz_in_Å": "the vacant site: 0.00 0.00 0.00; Ga 3: 0.74 1.10 0.91; Ga 38: 1.19 -1.17 0.24; Zn 71: -2.32 -0.54 -1.04; O 99: -0.30 2.60 0.53; O 127: 1.00 -2.16 -1.33; O 137: 0.42 0.67 2.77; O 108: -1.79 -2.26 -0.40; O 92: 0.82 -2.29 1.66; Ga 12: -0.07 -1.17 2.78; O 152: -1.42 0.25 -2.71; O 165: 2.46 1.77 0.48; O 129: -1.78 -1.45 2.20; O 151: 3.01 -0.97 0.40; Ga 13: 0.18 1.12 -3.07; O 100: 1.74 0.18 -2.86; Ga 32: -0.56 -3.16 -1.40; O 171: 0.25 2.89 -2.38; Ga 54: 3.71 0.61 -0.38; Ga 2: 0.49 3.71 -0.76; O 148: -3.72 0.66 -0.75; Ga 45: 2.39 -1.76 -2.52", "O": "atom 137", "is": "the most changed O within 4 Å", "neighbours_(and_how_many_O_each_metal_has)": "Ga at 1.85 Å (4 O), Ga at 1.90 Å (4 O), Ga at 1.94 Å (3 O)", "from_the_defect_Å": 2.88, "in_the_perfect_film": "Ga at 1.87 Å (4 O), Ga at 1.87 Å (4 O), Ga at 1.92 Å (4 O)", "moved_from_there_Å": 0.05, "initial-state_shift_in_r²SCAN_eV": 0.52, "of_which_the_change_from_the_perfect_film_eV": -0.37, "absorption_in_the_perfect_film": {"cross-section_in_Mb_at_every_0.5_eV_from_528_eV": {"r²SCAN, whole hole": "0.00 0.00 0.00 0.00 0.00 0.00 0.00 0.00 0.00 0.01 0.05 0.21 0.57 1.10 1.64 1.74 1.50 1.32 1.18 0.97 0.81 0.70 0.59 0.47 0.40 0.38 0.38 0.36 0.35 0.33 0.30 0.26 0.25 0.26 0.29 0.32 0.33 0.34 0.35 0.35 0.36", "r²SCAN, half a hole": "0.00 0.00 0.00 0.00 0.00 0.00 0.00 0.00 0.01 0.03 0.08 0.18 0.32 0.56 0.92 1.27 1.63 1.79 1.68 1.47 1.25 1.07 0.89 0.70 0.63 0.57 0.52 0.50 0.48 0.44 0.38 0.33 0.31 0.32 0.35 0.37 0.38 0.39 0.39 0.38 0.42", "LAK, whole hole": "0.00 0.00 0.00 0.00 0.00 0.00 0.00 0.00 0.00 0.01 0.06 0.24 0.61 1.11 1.64 1.79 1.61 1.33 1.05 0.85 0.73 0.64 0.53 0.42 0.37 0.36 0.35 0.34 0.33 0.31 0.28 0.26 0.26 0.28 0.30 0.32 0.33 0.33 0.35 0.35 0.36"}, "peaks_in_eV_(and_Mb)": {"r²SCAN, whole hole": "535.3 (1.78)", "r²SCAN, half a hole": "536.5 (1.79)", "LAK, whole hole": "535.4 (1.80)"}, "edge_eV": {"r²SCAN, whole hole": 533.57, "r²SCAN, half a hole": 533.78, "LAK, whole hole": 533.52}, "mean_energy_eV": {"r²SCAN, whole hole": 538.53, "r²SCAN, half a hole": 539.05, "LAK, whole hole": 538.49}}, "absorption_with_the_defect": {"cross-section_in_Mb_at_every_0.5_eV_from_528_eV": {"r²SCAN, whole hole": "0.00 0.00 0.00 0.00 0.00 0.00 0.00 0.00 0.03 0.09 0.18 0.35 0.70 1.26 1.53 1.50 1.43 1.25 1.02 0.90 0.80 0.67 0.52 0.40 0.36 0.34 0.34 0.37 0.36 0.32 0.30 0.31 0.32 0.32 0.36 0.38 0.35 0.36 0.38 0.37 0.36", "r²SCAN, half a hole": "0.00 0.00 0.00 0.00 0.00 0.00 0.00 0.01 0.04 0.09 0.17 0.28 0.46 0.71 1.00 1.47 1.75 1.56 1.31 1.25 1.24 1.09 0.82 0.64 0.54 0.47 0.48 0.49 0.44 0.40 0.39 0.38 0.37 0.40 0.42 0.41 0.41 0.43 0.42 0.42 0.41", "LAK, whole hole": "0.00 0.00 0.00 0.00 0.00 0.00 0.00 0.01 0.04 0.10 0.19 0.38 0.75 1.29 1.58 1.58 1.40 1.12 0.93 0.83 0.74 0.63 0.48 0.36 0.34 0.33 0.32 0.35 0.32 0.29 0.30 0.32 0.32 0.32 0.36 0.37 0.35 0.36 0.39 0.37 0.35"}, "peaks_in_eV_(and_Mb)": {"r²SCAN, whole hole": "535.1 (1.54)", "r²SCAN, half a hole": "536.0 (1.75)", "LAK, whole hole": "535.2 (1.60)"}, "edge_eV": {"r²SCAN, whole hole": 533.25, "r²SCAN, half a hole": 533.38, "LAK, whole hole": 533.19}, "mean_energy_eV": {"r²SCAN, whole hole": 538.59, "r²SCAN, half a hole": 539.02, "LAK, whole hole": 538.52}}, "change_from_the_perfect_film_eV": {"edge": {"r²SCAN, whole hole": -0.33, "r²SCAN, half a hole": -0.39, "LAK, whole hole": -0.33}, "mean energy": {"r²SCAN, whole hole": 0.05, "r²SCAN, half a hole": -0.03, "LAK, whole hole": 0.03}}, "run_times": ["r²SCAN ground state, with core levels and field gradients, in VASP, 2 runs (173 to 174 atoms): 616 to 838 s each on 16 vCPUs (Intel Xeon).", "r²SCAN single point with a core hole, and its absorption at that density, in VASP, 2 runs (173 to 174 atoms): 1,721 to 1,781 s each on 16 vCPUs (AMD EPYC, Intel Xeon).", "r²SCAN single point with half a core hole, and its absorption at that density, in VASP, 2 runs (173 to 174 atoms): 1,744 to 1,829 s each on 16 vCPUs (AMD EPYC, Intel Xeon).", "LAK single point with a core hole, and its absorption at that density, in VASP, 2 runs (173 to 174 atoms): 1,574 to 1,885 s each on 16 vCPUs (AMD EPYC, Intel Xeon).", "LAK ground state, with core levels and field gradients, in VASP, 2 runs (173 to 174 atoms): 752 to 826 s each on 16 vCPUs (AMD EPYC)."]}